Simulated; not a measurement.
{"formula": "CsGd(CO3)2", "space_group": "P-1", "property": "orbital make-up of the electronic states", "method": {"name": "r²SCAN, with Löwdin's projections of the states", "program": "our DFT code", "known_error": "In our tests on 61 crystals, our DFT code and VASP agreed within 0.05 eV on a centre and 1 point on a share nine times in ten, but another choice of orbitals often changes a share by 10 to 60% of itself, and typically moves a centre by 0.1 eV, or by 0.3 for an early metal's d and 0.7 for a metal's p."}, "notes": ["Our DFT code projects the states on free atoms' orbitals, made orthogonal by Löwdin's method, and our own script averages over energy, so counts and shares are approximate.", "A shell's centre is the mean energy of the middle 80% of its filled states, over all its element's atoms, and its marks are the means around their 10% and 90% points. Its count includes its share of the bonds, so a formally empty shell has one too.", "What a shell has below the lowest energy that is counted, as in the 2s bands of N, O and F, is left out, so its count can be short.", "r²SCAN puts Gd's filled 4f states about 3 eV too high, and its empty ones too low.", "Energies are from the valence-band top, and states are counted down to −12 eV, or −17 for Cs 5p. A shell may have gaps between its marks, so its centre is a mean and needn't be a level. Weight in a distant band can pull a mark far out, and the centre too.", "The shares of the highest filled and the lowest empty state are means over any states that are degenerate with them. Those within 0.3 eV can differ, since a flatter band nearby can outweigh that state.", "The rest of the states lies in shells that aren't named, such as most elements' outer s, or in no orbital, as between the atoms. Most metals' empty p shells aren't projected on, so their neighbours' counts and shares take in part of that weight.", "The empty d shell of Cs isn't projected on, so the other atoms' shares take in part of that weight.", "The d shell of Gd is wide enough to take in part of the neighbours' states, so its weight in the filled states can be too high.", "These states are calculated without spin–orbit coupling, which would split Cs 5p and Gd 4f.", "The remaining notes are on the crystal's structure and ground state.", "The gap in r²SCAN is typically 20 to 30% too narrow, by our tests.", "r²SCAN can choose the wrong magnetic order, or give one to a crystal that really has none."], "caution": "The crystal's structure or ground state is in some doubt; see the notes after the results.", "structure": {"cell": {"a": 8.457, "b": 8.775, "c": 8.808, "alpha": 98.64, "beta": 96.65, "gamma": 115.4}, "sites": [["Cs", "2i", 0.2402, 0.1888, 0.0271], ["Cs", "2i", 0.2433, 0.0301, 0.5408], ["Gd", "2i", 0.2415, 0.714, 0.0425], ["Gd", "2i", 0.2607, 0.5213, 0.5482], ["C", "2i", 0.0038, 0.7231, 0.7129], ["C", "2i", 0.0269, 0.2956, 0.7886], ["C", "2i", 0.4141, 0.5997, 0.2664], ["C", "2i", 0.4554, 0.8578, 0.7596], ["O", "2i", 0.0473, 0.6269, 0.6171], ["O", "2i", 0.065, 0.4279, 0.9009], ["O", "2i", 0.0937, 0.7989, 0.8525], ["O", "2i", 0.1056, 0.8467, 0.2059], ["O", "2i", 0.1177, 0.3056, 0.6823], ["O", "2i", 0.1352, 0.261, 0.3396], ["O", "2i", 0.2746, 0.6181, 0.2934], ["O", "2i", 0.3902, 0.7251, 0.824], ["O", "2i", 0.4448, 0.8239, 0.6109], ["O", "2i", 0.4628, 0.6252, 0.137], ["O", "2i", 0.4737, 0.9878, 0.1599], ["O", "2i", 0.495, 0.5575, 0.3726]], "relaxed_in": "r²SCAN", "starting_structure": "a calculated one from the Materials Project"}, "values": {"filled_shells": {"Cs 5p": {"electrons_per_atom": 5.9, "centre_eV": -6.09, "lower_mark_eV": -7.0, "upper_mark_eV": -4.9}, "Gd 5d": {"electrons_per_atom": 1.1, "centre_eV": -3.59, "lower_mark_eV": -7.3, "upper_mark_eV": -0.7}, "Gd 4f": {"electrons_per_atom": 7.1, "centre_eV": -2.61, "lower_mark_eV": -2.7, "upper_mark_eV": -2.2}, "C 2p": {"electrons_per_atom": 1.4, "centre_eV": -5.7, "lower_mark_eV": -6.8, "upper_mark_eV": -4.8}, "O 2p": {"electrons_per_atom": 4.7, "centre_eV": -2.83, "lower_mark_eV": -6.8, "upper_mark_eV": -0.5}}, "shares_within_0.3_eV_of_the_valence_band_top_percent": {"O 2p": 94, "Gd 5d": 3, "Gd 4f": 2, "the rest": 2}, "shares_within_0.3_eV_of_the_conduction_band_bottom_percent": {"Gd 4f": 97, "O 2p": 1, "Gd 5d": 1, "the rest": 1}, "shares_of_the_highest_filled_state_percent": {"O 2p": 95, "Gd 5d": 2, "Gd 4f": 1, "the rest": 2}, "shares_of_the_lowest_empty_state_percent": {"Gd 4f": 97, "C 2p": 1, "O 2p": 1, "the rest": 1}}, "ground_state": {"method": "r²SCAN", "program": "our DFT code", "energy_above_hull_meV_per_atom": 0, "magnetic_order": "ferrimagnetic", "kind_of_order_is_decided_in_this_method": false}, "notes_on_the_results": {"notes": ["The highest energy at which Cs 5p holds most of the states is −6.67 eV, with no empty range between that and the next filled states.", "The remaining notes are on the crystal's structure and ground state.", "The magnetic order is undecided, since the lowest states are too close to rank with confidence. Its opposed Gd moments are equal, as in an antiferromagnet, and it counts as ferrimagnetic only because no symmetry relates their sites."]}, "run_times": {"this_property": ["Our DFT code, r²SCAN single point with density of states (40 atoms, 48 k-points, 392-point k-mesh for the density of states, spin-polarised): 6.7 min on 16 vCPUs (AMD EPYC)."]}}